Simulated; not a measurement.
{"formula": "In3SnI5", "space_group": "P2_1/c", "property": "Mössbauer parameters", "of": {"nucleus": "119Sn"}, "method": {"name": "r²SCAN+rVV10", "program": "dft", "known_error": "In our tests its isomer shifts missed 27 measured ones by 0.12 mm/s on average, and its splittings were typically a quarter off, and too large for tin(II)."}, "notes": ["The parameters are for atoms at rest. Velocities are for the γ ray of 23.87 keV. The splitting has the sign of eQVzz, for the excited level's tabulated quadrupole moment Q of −132 mb (Stone, IAEA, INDC(NDS)-0833, 2021).", "The isomer shift is against CaSnO₃ or SnO₂, from the density at the nucleus by a straight line that is fitted to the measured shifts of 27 sites. How well it ranks similar crystals hasn't been tested.", "Spin–orbit coupling is left out, which can move the gradients at and beside In, Sn and I. In our tests it moved some heavy elements' by next to nothing, and Bi's in Bi₂Se₃ by over half.", "Where the asymmetry is near 1, the signs and Vzz's axis say little.", "The remaining notes are on the crystal's structure and ground state.", "The gap of a halide in r²SCAN+rVV10 is typically 25 to 35% too narrow, by our tests."], "structure": {"cell": {"a": 8.753, "b": 8.908, "c": 17.487, "beta": 99.38}, "sites": [["In", "4e", 0.1134, 0.1051, 0.2521], ["In", "4e", 0.215, 0.0467, 0.5267], ["In", "4e", 0.3791, 0.6733, 0.7503], ["Sn", "4e", 0.2961, 0.0328, 0.9161], ["I", "4e", 0.0153, 0.705, 0.6058], ["I", "4e", 0.1269, 0.7205, 0.8869], ["I", "4e", 0.251, 0.0358, 0.7403], ["I", "4e", 0.381, 0.1298, 0.1067], ["I", "4e", 0.4605, 0.15, 0.4002]], "relaxed_in": "r²SCAN+rVV10", "starting_structure": "a calculated one from the Materials Project"}, "values": {"sites": {"Sn": {"isomer_shift_mm_per_s": 3.9, "quadrupole_splitting_mm_per_s": 0.17, "Vzz_1e21_V_per_m2": -1.84, "asymmetry": 0.97, "Vzz_axis": "at 40° to its shortest bond (to I)"}}}, "ground_state": {"method": "r²SCAN+rVV10", "program": "dft", "energy_above_hull_meV_per_atom": 8, "magnetic_order": "none"}, "notes_on_the_results": {"notes": ["By Löwdin's projections, Sn's valence shell holds 1.95 s and 1.68 p electrons, of which the p orbital along the axis of Vzz holds 0.57 electrons, and the two across it 0.55 each on average. These counts move charge from anions to cations, so they compare only between sites with like neighbours, and to about 0.03 electron. In our tests an imbalance of under 0.2 electron followed the gradient poorly. In a few test crystals an s electron was worth about +3.6 mm/s of shift, and a p electron −0.4."]}, "run_times": {"this_property": ["r²SCAN+rVV10 single point with electric field gradients (36 atoms, 36 k-points): 28 s on 16 vCPUs (AMD EPYC).", "r²SCAN+rVV10 single point (36 atoms, 36 k-points): 2.4 min on 16 vCPUs (Intel Xeon).", "Together these used 46 vCPU-minutes."]}}